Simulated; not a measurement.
{"formula": "RbLiRuF6", "space_group": "P312", "property": "effective masses", "method": {"name": "r²SCAN without spin–orbit coupling or phonons, as the bare bands' conductivity masses, averaged over each edge's carriers at 300 K", "program": "The DFT code and BoltzTraP2 26.3.1"}, "notes": ["A carrier's mass is the harmonic mean over directions.", "The distance to the next band is the least at one k-point, among the states within 0.1 eV of the edge.", "A density-of-states mass is that of one band with both spins which would hold as many carriers.", "The moments are held in their order, which a real crystal may have lost at 300 K. Another order, even of nearly the same energy, can halve or double a heavy mass.", "Values are capped at 50 mₑ. A heavier mass is only rough, and the interpolation's noise can make it far too light.", "Coordinates of k are in the reciprocal axes of the conventional cell.", "The remaining notes are on the crystal's structure and ground state.", "r²SCAN can choose the wrong magnetic order, or give one to a crystal that really has none."], "caution": "Some of these results are doubtful; see the notes after them.", "structure": {"cell": {"a": 5.264, "c": 6.126}, "sites": [["Rb", "1a", 0, 0, 0], ["Li", "1d", "1/3", "2/3", 0.5], ["Ru", "1f", "2/3", "1/3", 0.5], ["F", "6l", 0.3761, 0.0145, 0.6737]], "relaxed_in": "r²SCAN", "starting_structure": "a calculated one from the Alexandria database"}, "values": {"electron_mass_mₑ": "over 50", "electron_masses_by_direction_mₑ": {"in the ab plane": "over 50", "along c": "over 50"}, "electron_density_of_states_mass_mₑ": 29, "effective_density_of_conduction_states_at_300_K_per_cm3": 3.9e+21, "conduction_bottom_at": "M", "distance_to_the_next_conduction_band_of_its_spin_eV": 0.0, "distance_to_the_conduction_bottom_of_the_other_spin_eV": 1.8, "hole_mass_mₑ": "over 50", "hole_masses_by_direction_mₑ": {"in the ab plane": 42, "along c": "over 50"}, "hole_density_of_states_mass_mₑ": 23, "effective_density_of_valence_states_at_300_K_per_cm3": 2.8e+21, "valence_top_at": "near k = (0.67, −0.33, 0.34)", "distance_to_the_next_valence_band_of_its_spin_eV": "over 3", "distance_to_the_valence_top_of_the_other_spin_eV": 0.76}, "ground_state": {"method": "r²SCAN", "program": "dft", "energy_above_hull_meV_per_atom": 28, "magnetic_order": "ferromagnetic", "kind_of_order_is_decided_in_this_method": false}, "notes_on_the_results": {"notes": ["The conduction band comes within 0.02 eV of its bottom at a point near k = (0.33, 0.33, 0.4) too.", "Electrons, whose edge lies at M: 72 mₑ in the ab plane and 71 along c, with a harmonic mean of 71. Their band comes within 0.02 eV of that edge at a point near k = (0.33, 0.33, 0.4), where the gap counts as direct. Their density-of-states mass, that of one band with both spins which would hold as many carriers as all their valleys do, is 29.2 mₑ. At the edge's own wavevector, the next band of its spin lies 0.07 eV higher. Among the states within 0.1 eV of the edge, that vertical distance falls to zero. The other spin's edge lies about 1.80 eV higher.", "The valence band comes within 0.02 eV of its top at a point near k = (0.33, 0.33, 0.4) too.", "Holes, whose edge lies at a point near k = (0.67, −0.33, 0.34): 41.9 mₑ in the ab plane and 450 along c, with a harmonic mean of 60. Their band comes within 0.02 eV of that edge at a point near k = (0.33, 0.33, 0.4), where the gap counts as direct. Their density-of-states mass, that of one band with both spins which would hold as many carriers as all their valleys do, is 23.2 mₑ. At the edge's own wavevector, the next band of its spin lies 3.63 eV lower. Among the states within 0.1 eV of the edge, that vertical distance falls to about 3.56 eV. The other spin's edge lies about 0.76 eV lower.", "The gap of these bands, 0.71 eV, is well under HSE06's, 2.56, so their edges may be other states than the real ones, or have other shapes.", "The remaining notes are on the crystal's structure and ground state.", "The magnetic order is undecided, since the lowest states are too close to rank with confidence.", "Without a U, the gap in r²SCAN of a compound with moments on an open d shell can be several times too narrow.", "The ground state leaves out spin–orbit coupling, which is strong on Ru, and can change or remove the moments, and with them the order and any gap."], "on_the_method": {"known_error": "We have no test on magnets or on bands as narrow as its electrons' and holes', whose masses depend strongly on the functional, and whose real carriers often hop as small polarons."}}, "run_times": {"this_property": ["r²SCAN single point with band energies, 3 runs (9 atoms, 294 k-points, spin-polarised): from 15 s (bands at 55 k-points) to 37 s (bands at 320 k-points) on 16 vCPUs (Intel Xeon), summing to 80 s.", "r²SCAN single point with band energies, 2 runs (9 atoms, 294 k-points, spin-polarised): 25 s (bands at 1 k-point) and 47 s (bands at 36 k-points) on 4 vCPUs (Intel Xeon).", "BoltzTraP2, band interpolation and Boltzmann transport (9 atoms, 3 bands, 55 irreducible k-points): 3 s on 4 vCPUs (AMD EPYC).", "Together these used 26 vCPU-minutes."]}}